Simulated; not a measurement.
{"material": "amorphous Nb₀.₈Ho₀.₂O₂.₃ on GaN", "family": "amorphous insulators on GaN and silicon carbide", "design": {"channel": "GaN", "host": "Nb", "guest": "Ho", "share": 0.2, "nitrogen": 0}, "what": "one periodic stack of amorphous Nb₀.₈Ho₀.₂O₂.₃ and GaN(0001), with two interfaces", "formula": "Ga120Ho6Nb24H18N120O78", "method": "Quenched from the melt with the learned potential PET-MAD, and partly relaxed in r²SCAN (our DFT code) with the channel's inner planes held. The barriers use this stack's line-up, HSE06 edges for the channel, and dielectric-dependent PBE0 edges for the vibrating glass. The channel is two mirrored halves, whose backs are capped with hydrogen and face each other across a gap.", "check_against_measurements": {"summary": "Barriers for holes were compared with 18 photoemission values from three groups, mostly of simple oxides on GaN. A change of insulator within one group's values was 0.63 eV off, against 1.03 eV for predicting no change, but among the metal oxides alone it was hardly better than predicting no change. Barriers for electrons failed the same check (1.6 eV off, no better than no change), and oxynitrides, the interface's own dipole and the other properties are unchecked.", "properties": {"barrier for holes": {"bar": "missed, with an error in a change of 0.63 eV, where 0.5 was allowed and predicting no change gives 1.03", "least_change_taken_as_resolved": "0.65 eV"}}, "failed": {"barrier for electrons": "an error in a change of 1.63 eV, against a bar of 0.50 and 1.60 for predicting no change"}}, "known_limit": "Against 12 measured cases on GaN and SiC, ten of this method's conduction edges were within about 0.8 eV, as often high as low. MgO's was about 3 eV too low, and that of an oxide of Al and Ti 1.5 eV too high. So a change in the barrier for electrons between insulators was no better than predicting none. Where our DFT code holds a lanthanide's 4f shell in the core, it uses pslibrary's PAW files with an added f projector. That projector was set by agreement with VASP, so a repeat in VASP isn't wholly independent.", "caveats": ["The learned potential treated Ho as Y. DFT has Ho with its 4f shell in the core, so the edges leave out any 4f levels.", "By our own rule, a cell is partly crystallised if its cations' strongest Bragg peak is over half a perfect crystal's. Glassy ones have 0.15 to 0.4 of it, and some lie between.", "The hybrid's gaps of these glasses can miss those of real films by about 2 eV either way. Silica's is 9.9 eV against a measured 8.9 (Afanas'ev and Stesmans, 2000), and MgO's barriers on GaN are 2.3 eV for holes and 0.1 for electrons, against a measured 1.2 and 2.8 (Supardan and colleagues, 2019)."], "quench_ps": 13.8, "partly_crystallised": false, "strongest_bragg_peak_of_the_cations": 0.348, "barriers_ev": {"electrons": 1.406, "holes": 0.75}, "r2scan_gap_at_one_k_point_ev": 2.383, "largest_force_left_ev_angstrom": 0.098, "structure_from_learned_potential": {"lattice_angstrom": [[9.567, 5.524, 0.0], [-9.567, 5.524, 0.0], [0.0, 0.0, 47.678]], "sites_fractional": [["Ga", 0.0033, 0.5013, 0.588], ["Ga", 0.1681, 0.8367, 0.5886], ["Ga", 0.998, 0.9994, 0.5897], ["Ga", 0.1658, 0.333, 0.5873], ["Ga", 0.334, 0.6662, 0.5879], ["Ga", 0.3338, 0.1671, 0.5885], ["Ga", 0.4992, 0.4996, 0.5885], ["Ga", 0.6683, 0.8339, 0.5899], ["Ga", 0.5008, 0.0002, 0.5872], ["Ga", 0.6652, 0.3334, 0.5873], ["Ga", 0.8347, 0.668, 0.5886], ["Ga", 0.8331, 0.1659, 0.589], ["N", 0.1691, 0.6705, 0.5751], ["N", 0.3353, 0.0013, 0.5747], ["N", 0.165, 0.1649, 0.5753], ["N", 0.3331, 0.4985, 0.5747], ["N", 0.5011, 0.8322, 0.5751], ["N", 0.4984, 0.3336, 0.5747], ["N", 0.6675, 0.6672, 0.5754], ["N", 0.8328, 0.9993, 0.5753], ["N", 0.6687, 0.169, 0.5749], ["N", 0.8359, 0.5016, 0.5755], ["N", 0.999, 0.834, 0.5756], ["N", 0.998, 0.3321, 0.5748], ["Ga", 0.1673, 0.6676, 0.5341], ["Ga", 0.3336, 0.0002, 0.534], ["Ga", 0.1662, 0.166, 0.5343], ["Ga", 0.3335, 0.4997, 0.5339], ["Ga", 0.5006, 0.833, 0.5342], ["Ga", 0.4993, 0.3333, 0.534], ["Ga", 0.6669, 0.6672, 0.5344], ["Ga", 0.8333, 0.9996, 0.5344], ["Ga", 0.6675, 0.1671, 0.534], ["Ga", 0.834, 0.5006, 0.5342], ["Ga", 0.9997, 0.8337, 0.5344], ["Ga", 0.9993, 0.3328, 0.534], ["N", 0.0, 0.5, 0.5206], ["N", 0.1667, 0.8333, 0.5206], ["N", 0.0, 0.0, 0.5206], ["N", 0.1667, 0.3333, 0.5206], ["N", 0.3333, 0.6667, 0.5206], ["N", 0.3333, 0.1667, 0.5206], ["N", 0.5, 0.5, 0.5206], ["N", 0.6667, 0.8333, 0.5206], ["N", 0.5, 0.0, 0.5206], ["N", 0.6667, 0.3333, 0.5206], ["N", 0.8333, 0.6667, 0.5206], ["N", 0.8333, 0.1667, 0.5206], ["Ga", 0.0, 0.5, 0.4795], ["Ga", 0.1667, 0.8333, 0.4795], ["Ga", 0.0, 0.0, 0.4795], ["Ga", 0.1667, 0.3333, 0.4795], ["Ga", 0.3333, 0.6667, 0.4795], ["Ga", 0.3333, 0.1667, 0.4795], ["Ga", 0.5, 0.5, 0.4795], ["Ga", 0.6667, 0.8333, 0.4795], ["Ga", 0.5, 0.0, 0.4795], ["Ga", 0.6667, 0.3333, 0.4795], ["Ga", 0.8333, 0.6667, 0.4795], ["Ga", 0.8333, 0.1667, 0.4795], ["N", 0.1667, 0.6667, 0.4661], ["N", 0.3333, 1.0, 0.4661], ["N", 0.1667, 0.1667, 0.4661], ["N", 0.3333, 0.5, 0.4661], ["N", 0.5, 0.8333, 0.4661], ["N", 0.5, 0.3333, 0.4661], ["N", 0.6667, 0.6667, 0.4661], ["N", 0.8333, 1.0, 0.4661], ["N", 0.6667, 0.1667, 0.4661], ["N", 0.8333, 0.5, 0.4661], ["N", 0.0, 0.8333, 0.4661], ["N", 1.0, 0.3333, 0.4661], ["Ga", 0.1667, 0.6667, 0.4251], ["Ga", 0.3333, 1.0, 0.4251], ["Ga", 0.1667, 0.1667, 0.4251], ["Ga", 0.3333, 0.5, 0.4251], ["Ga", 0.5, 0.8333, 0.4251], ["Ga", 0.5, 0.3333, 0.4251], ["Ga", 0.6667, 0.6667, 0.4251], ["Ga", 0.8333, 1.0, 0.4251], ["Ga", 0.6667, 0.1667, 0.4251], ["Ga", 0.8333, 0.5, 0.4251], ["Ga", 0.0, 0.8333, 0.4251], ["Ga", 1.0, 0.3333, 0.4251], ["N", 0.0, 0.5, 0.4116], ["N", 0.1667, 0.8333, 0.4116], ["N", 0.0, 0.0, 0.4116], ["N", 0.1667, 0.3333, 0.4116], ["N", 0.3333, 0.6667, 0.4116], ["N", 0.3333, 0.1667, 0.4116], ["N", 0.5, 0.5, 0.4116], ["N", 0.6667, 0.8333, 0.4116], ["N", 0.5, 0.0, 0.4116], ["N", 0.6667, 0.3333, 0.4116], ["N", 0.8333, 0.6667, 0.4116], ["N", 0.8333, 0.1667, 0.4116], ["Ga", 0.0, 0.5, 0.3706], ["Ga", 0.1667, 0.8333, 0.3706], ["Ga", 0.0, 0.0, 0.3706], ["Ga", 0.1667, 0.3333, 0.3706], ["Ga", 0.3333, 0.6667, 0.3706], ["Ga", 0.3333, 0.1667, 0.3706], ["Ga", 0.5, 0.5, 0.3706], ["Ga", 0.6667, 0.8333, 0.3706], ["Ga", 0.5, 0.0, 0.3706], ["Ga", 0.6667, 0.3333, 0.3706], ["Ga", 0.8333, 0.6667, 0.3706], ["Ga", 0.8333, 0.1667, 0.3706], ["N", 0.1667, 0.6667, 0.3572], ["N", 0.3333, 1.0, 0.3572], ["N", 0.1667, 0.1667, 0.3572], ["N", 0.3333, 0.5, 0.3572], ["N", 0.5, 0.8333, 0.3572], ["N", 0.5, 0.3333, 0.3572], ["N", 0.6667, 0.6667, 0.3572], ["N", 0.8333, 1.0, 0.3572], ["N", 0.6667, 0.1667, 0.3572], ["N", 0.8333, 0.5, 0.3572], ["N", 0.0, 0.8333, 0.3572], ["N", 1.0, 0.3333, 0.3572], ["H", 0.3333, 1.0, 0.3358], ["H", 0.1667, 0.1667, 0.3358], ["H", 0.3333, 0.5, 0.3358], ["H", 0.5, 0.8333, 0.3358], ["H", 0.6667, 0.6667, 0.3358], ["H", 0.6667, 0.1667, 0.3358], ["H", 0.8333, 0.5, 0.3358], ["H", 0.0, 0.8333, 0.3358], ["H", 1.0, 0.3333, 0.3358], ["Ga", 0.0037, 0.5023, 0.0008], ["Ga", 0.1637, 0.8337, 0.9993], ["Ga", 0.9962, 0.0014, 0.0007], ["Ga", 0.1688, 0.3367, 0.0009], ["Ga", 0.3337, 0.6692, 0.9993], ["Ga", 0.3383, 0.1715, 0.9996], ["Ga", 0.5033, 0.5047, 0.003], ["Ga", 0.6656, 0.835, 0.0014], ["Ga", 0.5, 0.0038, 0.9973], ["Ga", 0.6688, 0.3406, 0.9991], ["Ga", 0.8332, 0.6736, 0.0012], ["Ga", 0.8334, 0.1694, 0.0007], ["N", 0.1683, 0.671, 0.0133], ["N", 0.3316, 0.0008, 0.0118], ["N", 0.1674, 0.1677, 0.0124], ["N", 0.3342, 0.5039, 0.014], ["N", 0.4982, 0.8372, 0.0129], ["N", 0.5028, 0.3361, 0.0144], ["N", 0.6675, 0.6706, 0.0152], ["N", 0.8316, 0.0035, 0.0143], ["N", 0.6659, 0.1714, 0.0121], ["N", 0.8375, 0.5057, 0.0127], ["N", 0.0012, 0.8374, 0.0136], ["N", 0.0016, 0.3345, 0.0138], ["Ga", 0.1674, 0.6676, 0.0543], ["Ga", 0.3334, 0.9999, 0.0536], ["Ga", 0.1671, 0.1667, 0.0541], ["Ga", 0.3333, 0.501, 0.0548], ["Ga", 0.4994, 0.834, 0.0539], ["Ga", 0.5006, 0.3332, 0.0549], ["Ga", 0.667, 0.6674, 0.0555], ["Ga", 0.8331, 0.0005, 0.0549], ["Ga", 0.6659, 0.167, 0.0537], ["Ga", 0.8337, 0.5004, 0.0542], ["Ga", 0.0006, 0.8339, 0.0546], ["Ga", 0.0002, 0.3332, 0.0547], ["N", 0.0, 0.5, 0.0679], ["N", 0.1667, 0.8333, 0.0679], ["N", 0.0, 0.0, 0.0679], ["N", 0.1667, 0.3333, 0.0679], ["N", 0.3333, 0.6667, 0.0679], ["N", 0.3333, 0.1667, 0.0679], ["N", 0.5, 0.5, 0.0679], ["N", 0.6667, 0.8333, 0.0679], ["N", 0.5, 0.0, 0.0679], ["N", 0.6667, 0.3333, 0.0679], ["N", 0.8333, 0.6667, 0.0679], ["N", 0.8333, 0.1667, 0.0679], ["Ga", 0.0, 0.5, 0.1089], ["Ga", 0.1667, 0.8333, 0.1089], ["Ga", 0.0, 0.0, 0.1089], ["Ga", 0.1667, 0.3333, 0.1089], ["Ga", 0.3333, 0.6667, 0.1089], ["Ga", 0.3333, 0.1667, 0.1089], ["Ga", 0.5, 0.5, 0.1089], ["Ga", 0.6667, 0.8333, 0.1089], ["Ga", 0.5, 0.0, 0.1089], ["Ga", 0.6667, 0.3333, 0.1089], ["Ga", 0.8333, 0.6667, 0.1089], ["Ga", 0.8333, 0.1667, 0.1089], ["N", 0.1667, 0.6667, 0.1224], ["N", 0.3333, 1.0, 0.1224], ["N", 0.1667, 0.1667, 0.1224], ["N", 0.3333, 0.5, 0.1224], ["N", 0.5, 0.8333, 0.1224], ["N", 0.5, 0.3333, 0.1224], ["N", 0.6667, 0.6667, 0.1224], ["N", 0.8333, 1.0, 0.1224], ["N", 0.6667, 0.1667, 0.1224], ["N", 0.8333, 0.5, 0.1224], ["N", 0.0, 0.8333, 0.1224], ["N", 1.0, 0.3333, 0.1224], ["Ga", 0.1667, 0.6667, 0.1634], ["Ga", 0.3333, 1.0, 0.1634], ["Ga", 0.1667, 0.1667, 0.1634], ["Ga", 0.3333, 0.5, 0.1634], ["Ga", 0.5, 0.8333, 0.1634], ["Ga", 0.5, 0.3333, 0.1634], ["Ga", 0.6667, 0.6667, 0.1634], ["Ga", 0.8333, 1.0, 0.1634], ["Ga", 0.6667, 0.1667, 0.1634], ["Ga", 0.8333, 0.5, 0.1634], ["Ga", 0.0, 0.8333, 0.1634], ["Ga", 1.0, 0.3333, 0.1634], ["N", 0.0, 0.5, 0.1768], ["N", 0.1667, 0.8333, 0.1768], ["N", 0.0, 0.0, 0.1768], ["N", 0.1667, 0.3333, 0.1768], ["N", 0.3333, 0.6667, 0.1768], ["N", 0.3333, 0.1667, 0.1768], ["N", 0.5, 0.5, 0.1768], ["N", 0.6667, 0.8333, 0.1768], ["N", 0.5, 0.0, 0.1768], ["N", 0.6667, 0.3333, 0.1768], ["N", 0.8333, 0.6667, 0.1768], ["N", 0.8333, 0.1667, 0.1768], ["Ga", 0.0, 0.5, 0.2179], ["Ga", 0.1667, 0.8333, 0.2179], ["Ga", 0.0, 0.0, 0.2179], ["Ga", 0.1667, 0.3333, 0.2179], ["Ga", 0.3333, 0.6667, 0.2179], ["Ga", 0.3333, 0.1667, 0.2179], ["Ga", 0.5, 0.5, 0.2179], ["Ga", 0.6667, 0.8333, 0.2179], ["Ga", 0.5, 0.0, 0.2179], ["Ga", 0.6667, 0.3333, 0.2179], ["Ga", 0.8333, 0.6667, 0.2179], ["Ga", 0.8333, 0.1667, 0.2179], ["N", 0.1667, 0.6667, 0.2313], ["N", 0.3333, 1.0, 0.2313], ["N", 0.1667, 0.1667, 0.2313], ["N", 0.3333, 0.5, 0.2313], ["N", 0.5, 0.8333, 0.2313], ["N", 0.5, 0.3333, 0.2313], ["N", 0.6667, 0.6667, 0.2313], ["N", 0.8333, 1.0, 0.2313], ["N", 0.6667, 0.1667, 0.2313], ["N", 0.8333, 0.5, 0.2313], ["N", 0.0, 0.8333, 0.2313], ["N", 1.0, 0.3333, 0.2313], ["H", 0.3333, 1.0, 0.2527], ["H", 0.1667, 0.1667, 0.2527], ["H", 0.3333, 0.5, 0.2527], ["H", 0.5, 0.8333, 0.2527], ["H", 0.6667, 0.6667, 0.2527], ["H", 0.6667, 0.1667, 0.2527], ["H", 0.8333, 0.5, 0.2527], ["H", 0.0, 0.8333, 0.2527], ["H", 1.0, 0.3333, 0.2527], ["O", 0.6325, 0.9702, 0.86], ["Nb", 0.6805, 0.508, 0.6471], ["O", 0.8818, 0.5901, 0.9191], ["Nb", 0.8174, 0.8768, 0.9363], ["O", 0.3253, 0.1583, 0.6268], ["O", 0.8181, 0.603, 0.7527], ["O", 0.9655, 0.1771, 0.739], ["Nb", 0.657, 0.0221, 0.6514], ["O", 0.6595, 0.3602, 0.6254], ["O", 0.0283, 0.3539, 0.9158], ["O", 0.8328, 0.1463, 0.628], ["O", 0.6398, 0.6439, 0.6701], ["O", 0.5352, 0.3062, 0.7836], ["O", 0.6015, 0.4833, 0.7224], ["Nb", 0.1388, 0.775, 0.6976], ["O", 0.389, 0.4431, 0.8156], ["O", 0.3691, 0.2075, 0.9613], ["O", 0.9528, 0.9796, 0.9629], ["Nb", 0.7714, 0.7477, 0.7494], ["O", 0.519, 0.5172, 0.6274], ["O", 0.4693, 0.9606, 0.9027], ["O", 0.8112, 0.6922, 0.9628], ["O", 0.6651, 0.6797, 0.9192], ["Nb", 0.2288, 0.3173, 0.8387], ["O", 0.514, 0.736, 0.8189], ["O", 0.2814, 0.604, 0.7917], ["Ho", 0.306, 0.6627, 0.8388], ["O", 0.342, 0.501, 0.9187], ["O", 0.9824, 0.6353, 0.7135], ["O", 0.4367, 0.6857, 0.8778], ["O", 0.0408, 0.3403, 0.6729], ["O", 0.9523, 0.8517, 0.9124], ["O", 0.5941, 0.6923, 0.7666], ["O", 0.6613, 0.8308, 0.9631], ["O", 0.3215, 0.987, 0.6767], ["O", 0.848, 0.1849, 0.962], ["O", 0.1485, 0.1451, 0.6707], ["O", 0.5369, 0.4109, 0.9165], ["Ho", 0.8431, 0.8453, 0.669], ["O", 0.3769, 0.1799, 0.7274], ["O", 0.6849, 0.0542, 0.7268], ["O", 0.7211, 0.2219, 0.9127], ["O", 0.9734, 0.0882, 0.9113], ["Ho", 0.9194, 0.1063, 0.7846], ["O", 0.6738, 0.6953, 0.8627], ["O", 0.3378, 0.5352, 0.6726], ["O", 0.1138, 0.2272, 0.8093], ["O", 0.4871, 0.0294, 0.7657], ["Nb", 0.5134, 0.576, 0.8868], ["Nb", 0.7803, 0.4714, 0.7214], ["O", 0.4961, 0.0053, 0.9588], ["Nb", 0.0277, 0.1813, 0.6517], ["Nb", 0.3622, 0.3637, 0.9421], ["O", 0.9976, 0.01, 0.6291], ["Nb", 0.4197, 0.5657, 0.7856], ["O", 0.3138, 0.8554, 0.8497], ["O", 0.5418, 0.8398, 0.672], ["O", 0.3384, 0.6407, 0.6264], ["O", 0.1927, 0.9294, 0.9038], ["Nb", 0.1163, 0.0598, 0.8975], ["O", 0.5424, 0.1043, 0.8255], ["O", 0.0418, 0.5102, 0.6257], ["Ho", 0.492, 0.1513, 0.923], ["O", 0.3718, 0.4247, 0.7583], ["O", 0.4088, 0.4177, 0.8674], ["O", 0.8549, 0.0587, 0.6765], ["O", 0.5299, 0.01, 0.6253], ["O", 0.149, 0.3306, 0.6263], ["O", 0.1242, 0.8102, 0.96], ["O", 0.043, 0.4988, 0.963], ["O", 0.8902, 0.905, 0.7678], ["O", 0.6649, 0.8354, 0.6287], ["Nb", 0.4823, 0.3374, 0.7468], ["O", 0.7486, 0.4779, 0.6805], ["O", 0.2656, 0.2053, 0.9147], ["O", 0.1691, 0.8681, 0.6263], ["O", 0.1474, 0.1368, 0.862], ["O", 0.0468, 0.864, 0.6776], ["Nb", 0.4944, 0.6681, 0.6543], ["O", 0.1661, 0.6595, 0.9143], ["Nb", 0.4726, 0.0118, 0.8627], ["Nb", 0.8502, 0.1779, 0.7125], ["O", 0.2712, 0.8521, 0.7242], ["O", 0.6436, 0.1293, 0.6781], ["O", 0.8176, 0.9504, 0.8209], ["O", 0.2049, 0.3588, 0.9617], ["O", 0.794, 0.8082, 0.7132], ["Nb", 0.2129, 0.0137, 0.6517], ["O", 0.1777, 0.6599, 0.6737], ["O", 0.1712, 0.4364, 0.8495], ["O", 0.4535, 0.1539, 0.8773], ["O", 0.7267, 0.9699, 0.9193], ["O", 0.6861, 0.3837, 0.9606], ["Nb", 0.163, 0.5112, 0.6528], ["O", 0.5137, 0.4992, 0.9642], ["O", 0.8705, 0.3582, 0.7152], ["O", 0.3268, 0.6629, 0.9603], ["Ho", 0.4972, 0.8393, 0.9343], ["Nb", 0.8532, 0.1833, 0.924], ["Nb", 0.6682, 0.8429, 0.842], ["O", 0.7762, 0.1913, 0.7869], ["Nb", 0.0702, 0.7622, 0.9238], ["O", 0.8261, 0.6615, 0.6289], ["Nb", 0.598, 0.1685, 0.7888], ["Nb", 0.7111, 0.5348, 0.9378], ["O", 0.6481, 0.2964, 0.7386], ["Nb", 0.1676, 0.5125, 0.936], ["Ho", 0.4785, 0.0509, 0.7188]]}, "structure_after_r2scan": {"lattice_angstrom": [[9.567, 5.524, 0.0], [-9.567, 5.524, 0.0], [0.0, 0.0, 47.678]], "sites_fractional": [["Ga", 0.003, 0.4991, 0.5879], ["Ga", 0.1681, 0.835, 0.5885], ["Ga", 0.998, 0.9973, 0.5897], ["Ga", 0.1657, 0.3301, 0.5873], ["Ga", 0.3339, 0.6641, 0.5878], ["Ga", 0.3339, 0.1652, 0.5887], ["Ga", 0.499, 0.4973, 0.5879], ["Ga", 0.6686, 0.8317, 0.5898], ["Ga", 0.5009, 0.9982, 0.5872], ["Ga", 0.6653, 0.3314, 0.5868], ["Ga", 0.8344, 0.6656, 0.5891], ["Ga", 0.8334, 0.1636, 0.5892], ["N", 0.1692, 0.6686, 0.5752], ["N", 0.3358, 1.0, 0.5747], ["N", 0.1652, 0.1626, 0.5752], ["N", 0.3325, 0.4963, 0.5746], ["N", 0.5014, 0.8303, 0.5751], ["N", 0.4981, 0.3314, 0.5744], ["N", 0.668, 0.6654, 0.5754], ["N", 0.833, 0.9975, 0.5753], ["N", 0.6692, 0.1666, 0.575], ["N", 0.8362, 0.5004, 0.5754], ["N", 0.9985, 0.8317, 0.5756], ["N", 0.9982, 0.33, 0.5748], ["Ga", 0.1673, 0.6675, 0.5342], ["Ga", 0.3337, 0.0002, 0.534], ["Ga", 0.1662, 0.1657, 0.5343], ["Ga", 0.3333, 0.4994, 0.5338], ["Ga", 0.5006, 0.8328, 0.5342], ["Ga", 0.4991, 0.3329, 0.5338], ["Ga", 0.6672, 0.6671, 0.5344], ["Ga", 0.8333, 0.9995, 0.5345], ["Ga", 0.6676, 0.1667, 0.534], ["Ga", 0.8341, 0.5008, 0.5342], ["Ga", 0.9995, 0.8333, 0.5345], ["Ga", 0.9993, 0.3324, 0.534], ["N", 0.0, 0.5, 0.5206], ["N", 0.1667, 0.8333, 0.5206], ["N", 0.0, 0.0, 0.5206], ["N", 0.1667, 0.3333, 0.5206], ["N", 0.3333, 0.6667, 0.5206], ["N", 0.3333, 0.1667, 0.5206], ["N", 0.5, 0.5, 0.5206], ["N", 0.6667, 0.8333, 0.5206], ["N", 0.5, 0.0, 0.5206], ["N", 0.6667, 0.3333, 0.5206], ["N", 0.8333, 0.6667, 0.5206], ["N", 0.8333, 0.1667, 0.5206], ["Ga", 0.0, 0.5, 0.4795], ["Ga", 0.1667, 0.8333, 0.4795], ["Ga", 0.0, 0.0, 0.4795], ["Ga", 0.1667, 0.3333, 0.4795], ["Ga", 0.3333, 0.6667, 0.4795], ["Ga", 0.3333, 0.1667, 0.4795], ["Ga", 0.5, 0.5, 0.4795], ["Ga", 0.6667, 0.8333, 0.4795], ["Ga", 0.5, 0.0, 0.4795], ["Ga", 0.6667, 0.3333, 0.4795], ["Ga", 0.8333, 0.6667, 0.4795], ["Ga", 0.8333, 0.1667, 0.4795], ["N", 0.1667, 0.6667, 0.4661], ["N", 0.3333, 1.0, 0.4661], ["N", 0.1667, 0.1667, 0.4661], ["N", 0.3333, 0.5, 0.4661], ["N", 0.5, 0.8333, 0.4661], ["N", 0.5, 0.3333, 0.4661], ["N", 0.6667, 0.6667, 0.4661], ["N", 0.8333, 1.0, 0.4661], ["N", 0.6667, 0.1667, 0.4661], ["N", 0.8333, 0.5, 0.4661], ["N", 0.0, 0.8333, 0.4661], ["N", 1.0, 0.3333, 0.4661], ["Ga", 0.1667, 0.6667, 0.4251], ["Ga", 0.3333, 1.0, 0.4251], ["Ga", 0.1667, 0.1667, 0.4251], ["Ga", 0.3333, 0.5, 0.4251], ["Ga", 0.5, 0.8333, 0.4251], ["Ga", 0.5, 0.3333, 0.4251], ["Ga", 0.6667, 0.6667, 0.4251], ["Ga", 0.8333, 1.0, 0.4251], ["Ga", 0.6667, 0.1667, 0.4251], ["Ga", 0.8333, 0.5, 0.4251], ["Ga", 0.0, 0.8333, 0.4251], ["Ga", 1.0, 0.3333, 0.4251], ["N", 0.0, 0.5, 0.4116], ["N", 0.1667, 0.8333, 0.4116], ["N", 0.0, 0.0, 0.4116], ["N", 0.1667, 0.3333, 0.4116], ["N", 0.3333, 0.6667, 0.4116], ["N", 0.3333, 0.1667, 0.4116], ["N", 0.5, 0.5, 0.4116], ["N", 0.6667, 0.8333, 0.4116], ["N", 0.5, 0.0, 0.4116], ["N", 0.6667, 0.3333, 0.4116], ["N", 0.8333, 0.6667, 0.4116], ["N", 0.8333, 0.1667, 0.4116], ["Ga", 0.0, 0.5, 0.3706], ["Ga", 0.1667, 0.8333, 0.3706], ["Ga", 0.0, 0.0, 0.3706], ["Ga", 0.1667, 0.3333, 0.3706], ["Ga", 0.3333, 0.6667, 0.3706], ["Ga", 0.3333, 0.1667, 0.3706], ["Ga", 0.5, 0.5, 0.3706], ["Ga", 0.6667, 0.8333, 0.3706], ["Ga", 0.5, 0.0, 0.3706], ["Ga", 0.6667, 0.3333, 0.3706], ["Ga", 0.8333, 0.6667, 0.3706], ["Ga", 0.8333, 0.1667, 0.3706], ["N", 0.1667, 0.6667, 0.3572], ["N", 0.3333, 1.0, 0.3572], ["N", 0.1667, 0.1667, 0.3572], ["N", 0.3333, 0.5, 0.3572], ["N", 0.5, 0.8333, 0.3572], ["N", 0.5, 0.3333, 0.3572], ["N", 0.6667, 0.6667, 0.3572], ["N", 0.8333, 1.0, 0.3572], ["N", 0.6667, 0.1667, 0.3572], ["N", 0.8333, 0.5, 0.3572], ["N", 0.0, 0.8333, 0.3572], ["N", 1.0, 0.3333, 0.3572], ["H", 0.3333, 1.0, 0.3358], ["H", 0.1667, 0.1667, 0.3358], ["H", 0.3333, 0.5, 0.3358], ["H", 0.5, 0.8333, 0.3358], ["H", 0.6667, 0.6667, 0.3358], ["H", 0.6667, 0.1667, 0.3358], ["H", 0.8333, 0.5, 0.3358], ["H", 0.0, 0.8333, 0.3358], ["H", 1.0, 0.3333, 0.3358], ["Ga", 0.0025, 0.5, 0.0009], ["Ga", 0.161, 0.8299, 0.0003], ["Ga", 0.9941, 0.998, 0.0001], ["Ga", 0.1668, 0.3338, 0.0006], ["Ga", 0.3312, 0.6653, 0.9993], ["Ga", 0.3359, 0.1687, 0.9998], ["Ga", 0.5011, 0.5018, 0.0025], ["Ga", 0.6647, 0.833, 0.0016], ["Ga", 0.4964, 0.9991, 0.9969], ["Ga", 0.6672, 0.339, 0.999], ["Ga", 0.8316, 0.6708, 0.0007], ["Ga", 0.8312, 0.1668, 0.0005], ["N", 0.1672, 0.668, 0.0137], ["N", 0.3298, 0.9984, 0.012], ["N", 0.1651, 0.1649, 0.0124], ["N", 0.3324, 0.5006, 0.014], ["N", 0.4966, 0.8342, 0.0129], ["N", 0.5011, 0.3338, 0.0144], ["N", 0.6659, 0.6677, 0.015], ["N", 0.8307, 0.0017, 0.0142], ["N", 0.663, 0.1685, 0.0118], ["N", 0.8365, 0.504, 0.0128], ["N", 0.9985, 0.8347, 0.0139], ["N", 0.9997, 0.3315, 0.0138], ["Ga", 0.1673, 0.6671, 0.0545], ["Ga", 0.3333, 0.9997, 0.0536], ["Ga", 0.1665, 0.1663, 0.054], ["Ga", 0.3332, 0.5006, 0.0547], ["Ga", 0.4991, 0.8337, 0.0539], ["Ga", 0.5004, 0.3331, 0.0547], ["Ga", 0.6667, 0.667, 0.0552], ["Ga", 0.8331, 0.0004, 0.0547], ["Ga", 0.6654, 0.1666, 0.0535], ["Ga", 0.8337, 0.5005, 0.0541], ["Ga", 0.9999, 0.8336, 0.0546], ["Ga", 0.0, 0.3328, 0.0546], ["N", 0.0, 0.5, 0.0679], ["N", 0.1667, 0.8333, 0.0679], ["N", 0.0, 0.0, 0.0679], ["N", 0.1667, 0.3333, 0.0679], ["N", 0.3333, 0.6667, 0.0679], ["N", 0.3333, 0.1667, 0.0679], ["N", 0.5, 0.5, 0.0679], ["N", 0.6667, 0.8333, 0.0679], ["N", 0.5, 0.0, 0.0679], ["N", 0.6667, 0.3333, 0.0679], ["N", 0.8333, 0.6667, 0.0679], ["N", 0.8333, 0.1667, 0.0679], ["Ga", 0.0, 0.5, 0.1089], ["Ga", 0.1667, 0.8333, 0.1089], ["Ga", 0.0, 0.0, 0.1089], ["Ga", 0.1667, 0.3333, 0.1089], ["Ga", 0.3333, 0.6667, 0.1089], ["Ga", 0.3333, 0.1667, 0.1089], ["Ga", 0.5, 0.5, 0.1089], ["Ga", 0.6667, 0.8333, 0.1089], ["Ga", 0.5, 0.0, 0.1089], ["Ga", 0.6667, 0.3333, 0.1089], ["Ga", 0.8333, 0.6667, 0.1089], ["Ga", 0.8333, 0.1667, 0.1089], ["N", 0.1667, 0.6667, 0.1224], ["N", 0.3333, 1.0, 0.1224], ["N", 0.1667, 0.1667, 0.1224], ["N", 0.3333, 0.5, 0.1224], ["N", 0.5, 0.8333, 0.1224], ["N", 0.5, 0.3333, 0.1224], ["N", 0.6667, 0.6667, 0.1224], ["N", 0.8333, 1.0, 0.1224], ["N", 0.6667, 0.1667, 0.1224], ["N", 0.8333, 0.5, 0.1224], ["N", 0.0, 0.8333, 0.1224], ["N", 1.0, 0.3333, 0.1224], ["Ga", 0.1667, 0.6667, 0.1634], ["Ga", 0.3333, 1.0, 0.1634], ["Ga", 0.1667, 0.1667, 0.1634], ["Ga", 0.3333, 0.5, 0.1634], ["Ga", 0.5, 0.8333, 0.1634], ["Ga", 0.5, 0.3333, 0.1634], ["Ga", 0.6667, 0.6667, 0.1634], ["Ga", 0.8333, 1.0, 0.1634], ["Ga", 0.6667, 0.1667, 0.1634], ["Ga", 0.8333, 0.5, 0.1634], ["Ga", 0.0, 0.8333, 0.1634], ["Ga", 1.0, 0.3333, 0.1634], ["N", 0.0, 0.5, 0.1768], ["N", 0.1667, 0.8333, 0.1768], ["N", 0.0, 0.0, 0.1768], ["N", 0.1667, 0.3333, 0.1768], ["N", 0.3333, 0.6667, 0.1768], ["N", 0.3333, 0.1667, 0.1768], ["N", 0.5, 0.5, 0.1768], ["N", 0.6667, 0.8333, 0.1768], ["N", 0.5, 0.0, 0.1768], ["N", 0.6667, 0.3333, 0.1768], ["N", 0.8333, 0.6667, 0.1768], ["N", 0.8333, 0.1667, 0.1768], ["Ga", 0.0, 0.5, 0.2179], ["Ga", 0.1667, 0.8333, 0.2179], ["Ga", 0.0, 0.0, 0.2179], ["Ga", 0.1667, 0.3333, 0.2179], ["Ga", 0.3333, 0.6667, 0.2179], ["Ga", 0.3333, 0.1667, 0.2179], ["Ga", 0.5, 0.5, 0.2179], ["Ga", 0.6667, 0.8333, 0.2179], ["Ga", 0.5, 0.0, 0.2179], ["Ga", 0.6667, 0.3333, 0.2179], ["Ga", 0.8333, 0.6667, 0.2179], ["Ga", 0.8333, 0.1667, 0.2179], ["N", 0.1667, 0.6667, 0.2313], ["N", 0.3333, 1.0, 0.2313], ["N", 0.1667, 0.1667, 0.2313], ["N", 0.3333, 0.5, 0.2313], ["N", 0.5, 0.8333, 0.2313], ["N", 0.5, 0.3333, 0.2313], ["N", 0.6667, 0.6667, 0.2313], ["N", 0.8333, 1.0, 0.2313], ["N", 0.6667, 0.1667, 0.2313], ["N", 0.8333, 0.5, 0.2313], ["N", 0.0, 0.8333, 0.2313], ["N", 1.0, 0.3333, 0.2313], ["H", 0.3333, 1.0, 0.2527], ["H", 0.1667, 0.1667, 0.2527], ["H", 0.3333, 0.5, 0.2527], ["H", 0.5, 0.8333, 0.2527], ["H", 0.6667, 0.6667, 0.2527], ["H", 0.6667, 0.1667, 0.2527], ["H", 0.8333, 0.5, 0.2527], ["H", 0.0, 0.8333, 0.2527], ["H", 1.0, 0.3333, 0.2527], ["O", 0.6051, 0.9317, 0.8588], ["Nb", 0.674, 0.4973, 0.6467], ["O", 0.8774, 0.5839, 0.9195], ["Nb", 0.8116, 0.8677, 0.9358], ["O", 0.3249, 0.1534, 0.6269], ["O", 0.8145, 0.5699, 0.7518], ["O", 0.9375, 0.133, 0.7395], ["Nb", 0.6558, 0.0098, 0.6508], ["O", 0.6572, 0.3533, 0.6247], ["O", 0.0143, 0.3447, 0.9163], ["O", 0.8324, 0.1383, 0.6281], ["O", 0.6361, 0.6335, 0.6698], ["O", 0.5215, 0.2737, 0.7812], ["O", 0.5965, 0.4708, 0.724], ["Nb", 0.1263, 0.7572, 0.696], ["O", 0.3594, 0.4034, 0.8133], ["O", 0.3599, 0.1993, 0.9614], ["O", 0.9495, 0.9697, 0.9626], ["Nb", 0.7496, 0.7021, 0.7472], ["O", 0.516, 0.5105, 0.6268], ["O", 0.4475, 0.9242, 0.9022], ["O", 0.8058, 0.687, 0.9625], ["O", 0.6633, 0.6782, 0.9194], ["Nb", 0.2016, 0.2805, 0.8362], ["O", 0.4847, 0.6937, 0.8164], ["O", 0.2565, 0.5676, 0.7882], ["Ho", 0.2757, 0.6235, 0.835], ["O", 0.3323, 0.4925, 0.9181], ["O", 0.9694, 0.6098, 0.7099], ["O", 0.415, 0.6501, 0.872], ["O", 0.0394, 0.3326, 0.6724], ["O", 0.9523, 0.8447, 0.9115], ["O", 0.5715, 0.6508, 0.7645], ["O", 0.6593, 0.8285, 0.9635], ["O", 0.3222, 0.979, 0.6757], ["O", 0.8376, 0.174, 0.9618], ["O", 0.1464, 0.1371, 0.6708], ["O", 0.5272, 0.4082, 0.9154], ["Ho", 0.8398, 0.8317, 0.6683], ["O", 0.3594, 0.1573, 0.7246], ["O", 0.6604, 0.0192, 0.7269], ["O", 0.6947, 0.1982, 0.914], ["O", 0.9646, 0.0787, 0.9119], ["Ho", 0.8863, 0.0554, 0.784], ["O", 0.6509, 0.6564, 0.862], ["O", 0.3352, 0.5213, 0.6717], ["O", 0.0777, 0.1797, 0.8087], ["O", 0.4595, 0.9978, 0.7635], ["Nb", 0.4871, 0.5407, 0.8848], ["Nb", 0.7714, 0.4429, 0.7199], ["O", 0.4801, 0.9852, 0.9586], ["Nb", 0.0252, 0.173, 0.652], ["Nb", 0.3565, 0.3534, 0.9417], ["O", 0.9973, 0.0037, 0.6289], ["Nb", 0.3955, 0.5299, 0.7829], ["O", 0.2841, 0.8107, 0.85], ["O", 0.5382, 0.8289, 0.6716], ["O", 0.3377, 0.6349, 0.626], ["O", 0.2009, 0.9354, 0.9109], ["Nb", 0.1054, 0.0473, 0.8984], ["O", 0.5047, 0.0558, 0.8239], ["O", 0.0381, 0.5014, 0.6256], ["Ho", 0.4505, 0.1052, 0.9208], ["O", 0.3486, 0.3863, 0.7565], ["O", 0.3811, 0.3834, 0.866], ["O", 0.8504, 0.0418, 0.6767], ["O", 0.5298, 0.0033, 0.6252], ["O", 0.148, 0.3213, 0.6262], ["O", 0.1104, 0.7905, 0.962], ["O", 0.037, 0.4892, 0.9635], ["O", 0.8578, 0.8551, 0.7679], ["O", 0.6676, 0.8304, 0.6289], ["Nb", 0.4679, 0.3102, 0.745], ["O", 0.7324, 0.4537, 0.6799], ["O", 0.259, 0.2001, 0.914], ["O", 0.1688, 0.8627, 0.626], ["O", 0.1306, 0.1081, 0.8619], ["O", 0.0434, 0.8543, 0.6764], ["Nb", 0.4908, 0.6575, 0.6539], ["O", 0.161, 0.6522, 0.9152], ["Nb", 0.445, 0.9683, 0.8616], ["Nb", 0.8262, 0.1423, 0.7132], ["O", 0.2523, 0.8362, 0.7234], ["O", 0.6469, 0.1154, 0.6785], ["O", 0.7829, 0.9045, 0.8203], ["O", 0.1999, 0.3522, 0.9615], ["O", 0.7913, 0.7786, 0.7122], ["Nb", 0.2121, 0.0074, 0.6515], ["O", 0.181, 0.6521, 0.6727], ["O", 0.1447, 0.4004, 0.8468], ["O", 0.43, 0.1146, 0.8757], ["O", 0.7181, 0.9598, 0.9191], ["O", 0.6841, 0.3875, 0.9612], ["Nb", 0.1609, 0.5012, 0.652], ["O", 0.5062, 0.4927, 0.9638], ["O", 0.8608, 0.3299, 0.7166], ["O", 0.321, 0.6521, 0.9606], ["Ho", 0.491, 0.8232, 0.9352], ["Nb", 0.8359, 0.1715, 0.9238], ["Nb", 0.6328, 0.7972, 0.8411], ["O", 0.744, 0.1407, 0.7865], ["Nb", 0.0665, 0.753, 0.9253], ["O", 0.8231, 0.6542, 0.6295], ["Nb", 0.5698, 0.1267, 0.7881], ["Nb", 0.7047, 0.5309, 0.937], ["O", 0.6245, 0.2631, 0.7335], ["Nb", 0.1583, 0.4996, 0.936], ["Ho", 0.4622, 0.0304, 0.7169]]}, "definitions": "The barrier for holes is the channel's valence edge less the insulator's, and that for electrons is the insulator's conduction edge less the channel's. By our own rule, the glass's valence edge passes over one filled level for every 20 anions, which in oxides usually puts it 0.2 to 0.7 eV under the highest, and with nitrogen can put it further. Its conduction edge passes over up to as many empty levels that are spread over fewer than ten atoms.", "run_times": ["r²SCAN and HSE06 on the channel's crystal in our DFT code (4 atoms): 11 s on 16 vCPUs (Intel Xeon).", "melt, quench and vibrations of the glass with PET-MAD, 6 runs (99 atoms): 928 to 1,948 s each on 4 vCPUs (AMD EPYC, Intel Xeon).", "r²SCAN relaxation of the glass in our DFT code, 6 runs (99 atoms): 305 to 1,123 s each on 16 vCPUs (Intel Xeon).", "levels of the glass in our DFT code, once with HSE06 and twice with dielectric-dependent PBE0, 6 runs (99 atoms): 369 to 822 s each on 16 vCPUs (Intel Xeon).", "melt and quench of the insulator on the channel with PET-MAD, 10 runs (276 atoms): 977 to 2,527 s each on 16 vCPUs (AMD EPYC).", "r²SCAN relaxation of the stack in our DFT code, 10 runs (366 atoms): 427 to 1,225 s each on 16 vCPUs (AMD EPYC, Intel Xeon)."]}